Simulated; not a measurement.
{"formula": "AgFeF4", "space_group": "Cmcm", "property": "band gap and magnetic moments under pressure", "method": {"name": "r²SCAN+U (U = 2.5 eV on Fe), from cells of slightly less and more volume with the shape and atoms relaxed, at 0 K", "program": "dft", "known_error": "In our tests of r²SCAN on nine mostly stiff crystals without moments, the gap's dE/d ln V was on average 1.0 eV from the measured one and its dE/dP 7 meV per GPa, though a soft crystal's error per GPa can be many times that, and those tests say nothing of a magnet's slopes."}, "notes": ["The remaining notes are on the crystal's structure and ground state.", "In our tests on five chlorides and bromides, the gap in r²SCAN with a U was up to 1.5 eV too narrow. We have tested no fluoride, whose gap may be several eV too narrow.", "r²SCAN+U can choose the wrong magnetic order, or give one to a crystal that really has none."], "values": {"gap_slope_with_pressure_meV_per_GPa": -75.9, "gap_slope_with_log_volume_eV": 4.45, "least_direct_gap_slope_with_log_volume_eV": 4.44, "log_moment_slope_with_log_volume": 0.02, "hydrostatic_bulk_modulus_GPa": 58.6}, "structure": {"cell": {"a": 3.886, "b": 11.3, "c": 7.513}, "sites": [["Ag", "4c", 0, 0.2771, 0.25], ["Fe", "4a", 0, 0, 0], ["F", "4b", 0, 0.5, 0], ["F", "4c", 0, 0.0492, 0.25], ["F", "8f", 0, 0.1624, 0.5636]], "relaxed_in": "r²SCAN+U (U = 2.5 eV on Fe)", "starting_structure": "a calculated one, made by putting other elements into a structure from the Materials Project or the Crystallography Open Database and relaxing it with the learned potential PET-OMat"}, "ground_state": {"method": "r²SCAN+U", "program": "dft", "energy_above_hull_meV_per_atom": 11, "band_gap_eV": 1.92, "magnetic_order": "antiferromagnetic"}, "notes_on_the_results": {"notes": ["With 2% less and more volume (steps of 0.02 in ln V), and the shape and atoms relaxed, in the same magnetic order, the pressure changes by +1.23 and −1.12 GPa, which is a bulk modulus of 58.6 GPa. Each 1% of volume changes a by 0.12%, b by 0.73% and c by 0.16%.", "The r²SCAN+U gap changes by −87 meV when squeezed and by +91 meV when stretched, so dE/d ln V is 4.45 eV and dE/dP is −75.9 meV per GPa.", "The gap stays direct, so the least direct gap has nearly the same slope.", "The integral of the spin density's size, which is 0.79 μB per atom, changes by −0.05% when squeezed and by +0.04% when stretched, so d ln m/d ln V is 0.02."]}, "run_times": {"this_property": ["r²SCAN+U relaxation in a fixed cell, 7 runs (24 atoms, 120 k-points, spin-polarised): from 28 s (1 step) to 67 s (4 steps) on 16 vCPUs (AMD EPYC), summing to 5.9 min.", "r²SCAN+U single point with band energies, 3 runs (24 atoms, 120 k-points, bands at 50 k-points, spin-polarised): 31 to 35 s each on 16 vCPUs (AMD EPYC), summing to 97 s.", "Together these used 2.0 vCPU-hours."]}}